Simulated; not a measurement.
{"formula": "AgInAl4Se8", "space_group": "C2", "property": "electric field gradients and quadrupole couplings", "method": {"name": "r²SCAN+rVV10", "program": "dft", "known_error": "In our tests on 74 crystals, 83 quadrupole couplings of various elements lay typically 10% from the measured ones, and within 25% four times in five, though small ones can be far off."}, "notes": ["The gradients are for atoms at rest. Vzz is the tensor's principal value of largest size. A coupling is the size of eQVzz/h, for the isotope's tabulated quadrupole moment Q (Stone, IAEA, INDC(NDS)-0833, 2021). A site's number counts its element's sites in the structure's order.", "Spin–orbit coupling is left out, which can move the gradients at and beside In. In our tests it moved some heavy elements' by next to nothing, and Bi's in Bi₂Se₃ by over half.", "The remaining notes are on the crystal's structure and ground state.", "r²SCAN+rVV10 puts Cu's and Ag's filled d levels too high, so such a compound's gap is typically 0.6 to 1.1 eV too narrow, and can close."], "caution": "Some of these results are doubtful; see the notes after them.", "values": {"sites": {"Ag": {"Vzz_1e21_V_per_m2": -1.43, "asymmetry": 0.9}, "In": {"Vzz_1e21_V_per_m2": 4.1, "asymmetry": 0.52, "isotope": "115In", "quadrupole_coupling_size_MHz": 76.5, "highest_NQR_line_MHz": 12.5}, "Al1": {"Vzz_1e21_V_per_m2": 1.71, "asymmetry": 0.88, "Vzz_axis": "along c", "isotope": "27Al", "quadrupole_coupling_size_MHz": 6.07, "highest_NQR_line_MHz": 1.64}, "Al2": {"Vzz_1e21_V_per_m2": 1.8, "asymmetry": 0.56, "Vzz_axis": "along a", "isotope": "27Al", "quadrupole_coupling_size_MHz": 6.39, "highest_NQR_line_MHz": 1.82}, "Al3": {"Vzz_1e21_V_per_m2": 1.49, "asymmetry": 0.96, "Vzz_axis": "at 86° to its shortest bond (to Se)", "isotope": "27Al", "quadrupole_coupling_size_MHz": 5.29, "highest_NQR_line_MHz": 1.41}, "Se1": {"Vzz_1e21_V_per_m2": -18.2, "asymmetry": 0.52}, "Se2": {"Vzz_1e21_V_per_m2": -12.2, "asymmetry": 0.86}, "Se3": {"Vzz_1e21_V_per_m2": -18.7, "asymmetry": 0.64}, "Se4": {"Vzz_1e21_V_per_m2": -15.0, "asymmetry": 0.67}}}, "structure": {"cell": {"a": 8.102, "b": 10.757, "c": 8.107, "beta": 90.42}, "sites": [["Ag", "2a", 0, 0, 0], ["In", "2b", 0, 0.5121, 0.5], ["Al", "2a", 0, 0.5201, 0], ["Al", "2b", 0, 0.9911, 0.5], ["Al", "4c", 0.2419, 0.7567, 0.243], ["Se", "4c", -0.0013, 0.3735, 0.7663], ["Se", "4c", 0.0105, 0.863, 0.734], ["Se", "4c", 0.227, 0.1411, 0.4978], ["Se", "4c", 0.2393, 0.6441, 0.9938]], "relaxed_in": "r²SCAN+rVV10", "starting_structure": "a calculated one from the Materials Project"}, "ground_state": {"method": "r²SCAN+rVV10", "program": "dft", "energy_above_hull_meV_per_atom": 1, "magnetic_order": "none"}, "notes_on_the_results": {"notes": ["By Löwdin's projections, Al1's p orbital along the axis of Vzz holds 0.52 electrons, and the two across it 0.56 each on average; Al2's p orbital along the axis of Vzz holds 0.52 electrons, and the two across it 0.57 each on average; Al3's p orbital along the axis of Vzz holds 0.55 electrons, and the two across it 0.56 each on average. These counts move charge from anions to cations, so they compare only between sites with like neighbours, and to about 0.03 electron. In our tests an imbalance of under 0.2 electron followed the gradient poorly.", "Where the asymmetry is near 1, Vzz's sign and axis say little."]}, "run_times": {"this_property": ["r²SCAN+rVV10 single point with electric field gradients (14 atoms, 128 k-points): 16 s on 16 vCPUs (AMD EPYC).", "r²SCAN+rVV10 single point (14 atoms, 128 k-points): 21 s on 16 vCPUs (AMD EPYC).", "Together these used 9.9 vCPU-minutes."]}}